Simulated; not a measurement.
{"formula": "Na4LiOsO6", "space_group": "C2/m", "property": "altermagnetism and spin splitting", "method": {"name": "r²SCAN", "program": "dft", "known_error": "Its classing of a given order agreed with a second analysis for all 137 antiferromagnets in our tests, so it is as sure as the calculated order and structure."}, "notes": ["In the calculated order, spins are opposed in all of the Os–Os pairs at 5.53 Å and in none at 5.57 Å. The real crystal's pattern can be another.", "The values leave out spin–orbit coupling.", "The remaining notes are on the crystal's structure and ground state.", "The magnetic orders were compared without spin–orbit coupling, which is strong on Os, and can change which is lowest.", "r²SCAN can choose the wrong magnetic order, or give one to a crystal that really has none."], "caution": "The crystal's structure or ground state is in some doubt; see the notes after the results.", "structure": {"cell": {"a": 5.603, "b": 9.629, "c": 5.528, "beta": 114.81}, "sites": [["Na", "4g", 0, 0.3201, 0], ["Na", "4h", 0, 0.1689, 0.5], ["Li", "2a", 0, 0, 0], ["Os", "2d", 0, 0.5, 0.5], ["O", "4i", 0.3072, 0, 0.6993], ["O", "8j", 0.2318, 0.362, 0.7339]], "relaxed_in": "r²SCAN", "starting_structure": "a calculated one, made by putting other elements into a structure from the Materials Project or the Crystallography Open Database and relaxing it with the learned potential PET-OMat"}, "values": {"is_altermagnet": false, "largest_spin_moment_within_a_sphere_μB": 0.4}, "ground_state": {"method": "r²SCAN", "program": "dft", "energy_above_hull_meV_per_atom": 7, "magnetic_order": "antiferromagnetic"}, "notes_on_the_results": {"notes": ["It isn't an altermagnet, since a translation takes one spin's atoms to the other's, which makes the two spins' bands the same at every k-point. None of the orders that were searched is one.", "The remaining notes are on the crystal's structure and ground state.", "Without a U, the gap in r²SCAN of a compound with moments on an open d shell can be several times too narrow."]}}